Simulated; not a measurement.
{"formula": "YMg14Sb", "space_group": "Amm2", "property": "relaxed structure and formation energy", "method": {"name": "r²SCAN", "program": "dft", "known_error": "On alloys and other crystals with few anions or none in our tests, it missed measured formation enthalpies by 0.05 eV per atom and volumes by 1.5% on average. Its competing phases and elements may have used any of our builds. Put on one zero, their energies agreed within 0.13 meV per atom in nine of ten, but about one magnetic run in fifty ended in another state."}, "notes": ["A learned potential took the relaxation's first steps, and DFT finished it. No distortion of lower symmetry was looked for, except any that an order of spins or orbitals brings, so the crystal may be unstable against one.", "The values with spin–orbit coupling rest on a further run, with no atom moved. All the others leave it out.", "The hull is built from a list of measured and predicted phases of these elements, in the same method. Most of those were relaxed by a learned potential and then loosely by DFT, which in a few left the potential's cell as it was.", "In our tests the cohesive energies of 22 transition metals missed by 0.4 eV per atom on average, and a compound carries its elements' errors in proportion.", "The states at the Fermi level are averaged over about 0.1 eV.", "A label such as Mg1 counts that element's sites, in the structure's order.", "The formation energy is relative to hcp Y (ferromagnetic in r²SCAN, unlike the real metal; the moments lower that metal by about 40 meV per Y atom), hcp Mg and rhombohedral Sb.", "The relaxed crystal is itself among the listed phases, one from the Materials Project."], "caution": "Some of these results are doubtful; see the notes after them.", "values": {"formation_energy_eV_per_atom": -0.073, "energy_above_hull_meV_per_atom": 102, "cohesive_energy_eV_per_atom": 1.99, "band_gap_eV": 0.0, "states_at_fermi_level_per_eV_per_atom": 0.39, "unenhanced_sommerfeld_coefficient_mJ_per_K2_per_mol_of_atoms": 0.92, "density_g_per_cm3": 2.46, "volume_Å3_per_atom": 23.27, "magnetic_order": "none", "formation_energy_with_spin_orbit_eV_per_atom": -0.073, "band_gap_with_spin_orbit_eV": 0.0, "states_at_fermi_level_with_spin_orbit_per_eV_per_atom": 0.39, "dimensions_of_bonding": 3, "is_polar": true, "nearest_neighbours_Å": {"Mg–Mg": 3.09, "Y–Sb": 3.14}, "neighbours": {"Y": "2 Sb at 3.14 Å and 10 Mg at 3.22 to 3.29 Å", "Mg1, Mg2 and Mg6": "12 Mg at 3.11 to 3.27 Å [anticuboctahedron]", "Mg3": "11 Mg at 3.14 to 3.26 Å and 1 Sb at 3.20 Å [anticuboctahedron]", "Mg4": "11 Mg at 3.14 to 3.25 Å and 1 Y at 3.26 Å [anticuboctahedron]", "Mg5": "8 Mg at 3.09 to 3.26 Å, 2 Sb at 3.15 and 3.32 Å and 2 Y at 3.22 and 3.25 Å [anticuboctahedron]", "Mg7": "10 Mg at 3.12 to 3.26 Å, 1 Sb at 3.28 Å and 1 Y at 3.29 Å [anticuboctahedron]", "Sb": "2 Y at 3.14 Å and 10 Mg at 3.15 to 3.32 Å [anticuboctahedron]"}, "lowest_mixture_of_other_formulas": [{"formula": "Mg", "share_of_atoms": 0.875}, {"formula": "YSb", "space_group": "Fm-3m", "share_of_atoms": 0.125, "formation_energy_eV_per_atom": -1.399, "structure_is_from": "the Materials Project"}], "energy_above_that_mixture_meV_per_atom": 102}, "structure": {"cell": {"a": 10.48, "b": 6.285, "c": 11.304}, "sites": [["Y", "2a", 0, 0, 0], ["Mg", "2b", 0.5, 0, 0.0014], ["Mg", "2b", 0.5, 0, 0.4994], ["Mg", "4c", 0.2452, 0, 0.3385], ["Mg", "4c", 0.2567, 0, 0.8374], ["Mg", "4d", 0, 0.2455, 0.7502], ["Mg", "4e", 0.5, 0.2473, 0.2522], ["Mg", "8f", 0.2589, 0.2484, 0.09], ["Sb", "2a", 0, 0, 0.5075]], "relaxed_in": "r²SCAN", "before_relaxation": {"source": "a calculated one from the Materials Project", "space_group": "Amm2", "cell": {"a": 10.448, "b": 6.367, "c": 11.339}, "sites": [["Y", "2a", 0, 0, 0], ["Mg", "2b", 0.5, 0, 0.0007], ["Mg", "2b", 0.5, 0, 0.4997], ["Mg", "4c", 0.2499, 0, 0.3332], ["Mg", "4c", 0.255, 0, 0.8336], ["Mg", "4d", 0, 0.2462, 0.7505], ["Mg", "4e", 0.5, 0.2487, 0.251], ["Mg", "8f", 0.257, 0.2497, 0.0863], ["Sb", "2a", 0, 0, 0.5023]]}}, "notes_on_the_results": {"notes": ["Learned potentials relaxed some other structures of this formula and put them higher, and DFT didn't calculate them, so one may still be lower. The nearest is in space group P-6m2, and is estimated to lie about 35 meV per atom higher.", "No moments survive from a start with parallel spins."]}, "run_times": {"relaxation_and_ground_state": ["The learned potential PET-MAD, first guess at the structure, which DFT may not use (16 atoms): 10 s on 4 vCPUs (AMD EPYC).", "r²SCAN single point, 2 runs (16 atoms): 22 s (108 k-points, light settings) and 58 s (32 k-points, spin-polarised) on 4 vCPUs (Intel Xeon).", "r²SCAN single point, 2 runs (16 atoms): 18 s (648 k-points) and 20 s (108 k-points, spin-polarised, light settings) on 16 vCPUs.", "r²SCAN relaxation, 2 runs (16 atoms): 9 s (108 k-points, 5 steps) and 25 s (648 k-points, 4 steps) on 16 vCPUs (AMD EPYC).", "r²SCAN single point with band energies (16 atoms, 120 k-points, bands at 134 k-points): 18 s on 16 vCPUs (AMD EPYC).", "r²SCAN single point with density of states (16 atoms, 75 k-points, 600-point k-mesh for the density of states): 10 s on 16 vCPUs (AMD EPYC).", "r²SCAN+SOC single point with density of states (16 atoms, 75 k-points, 600-point k-mesh for the density of states): 35 s on 16 vCPUs (AMD EPYC).", "Together these used 42 vCPU-minutes."]}}